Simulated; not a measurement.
{"formula": "TaN", "space_group": "I4_1md", "property": "electronic permittivity and Born charges", "method": {"name": "HSE06 perturbation theory, with the ions held, on the structure from r²SCAN", "program": "dft", "known_error": "In our tests of HSE06 on 19 crystals without moments, the electronic permittivity was typically 2% from the measured one, and at worst 35% too low."}, "notes": ["The indices and the reflectance, at normal incidence, hold well below the gap and above the vibrations, and the polarisability is by Clausius and Mossotti's relation. A single permittivity is a mean over directions, and the single index and the reflectance follow from the mean electronic permittivity. The principal indices are listed lowest first, and the birefringence is their spread.", "Tensors have x along a and y in the plane of a and b, and a Born tensor is that of the atom at its site's listed position, with a row for each direction of the field.", "The structure's stability wasn't tested in HSE06.", "The values leave out spin–orbit coupling.", "The remaining notes are on the crystal's structure and ground state.", "With spin–orbit coupling a gap in r²SCAN is usually too narrow, so it needn't be nearer the real one than the gap without."], "caution": "Some of these results are doubtful; see the notes after them.", "values": {"electronic_permittivity": 17.8, "refractive_index": 4.21, "principal_refractive_indices": [4.108, 4.265, 4.265], "birefringence": 0.157, "reflectance_below_the_gap": 0.38, "electronic_polarisability_Å3_per_formula_unit": 4.36, "electronic_permittivity_tensor": [[18.2, 0, 0], [0, 18.2, 0], [0, 0, 16.9]], "born_charges_e": [{"site": "Ta", "mean": 1.98, "tensor": [[1.9, 0, 0], [0, 2.72, 0], [0, 0, 1.31]]}, {"site": "N", "mean": -1.98, "tensor": [[-1.73, 0, 0], [0, -2.9, 0], [0, 0, -1.31]]}]}, "measured": ["Measured on TaN (phase not stated): refractive index 3.343 (film, at 632.8 nm).", "Measured on TaN (phase not stated): refractive index 3.538 (film, at 488 nm)."], "structure": {"cell": {"a": 2.901, "c": 10.239}, "sites": [["Ta", "4a", 0, 0, 0], ["N", "4a", 0, 0, 0.4185]], "relaxed_in": "r²SCAN", "starting_structure": "a calculated one from the Alexandria database"}, "ground_state": {"method": "r²SCAN", "program": "dft", "energy_above_hull_meV_per_atom": 60, "magnetic_order": "none"}, "notes_on_the_results": {"notes": ["Where the gap without exact exchange is narrow or closed, as it is here, HSE06's electronic permittivity can be far off.", "The remaining notes are on the crystal's structure and ground state.", "The crystal lies 60 meV per atom above another structure of this formula, a measured one (COD 2106407) in space group P-62m.", "At its size, the gap in r²SCAN is typically 20 to 40% too narrow, by our tests, and can be under half the real one."]}, "run_times": {"this_property": ["HSE06 single point (4 atoms, 243 k-points): 7 s on 16 vCPUs (Intel Xeon).", "HSE06 DFPT permittivity and Born charges with their ground state (4 atoms, 243 k-points, 2,048-point k-mesh for the field's response in a reduced basis, 4×4×4 k-mesh for the exact exchange in that response): 5.8 min on 16 vCPUs (Intel Xeon).", "Together these used 95 vCPU-minutes."]}}